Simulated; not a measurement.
{"formula": "AgSeO3", "space_group": "C2/m", "property": "lattice thermal conductivity", "of": {"temperature_K": 300}, "method": {"name": "harmonic phonons by finite displacements in r²SCAN+rVV10", "program": "Our DFT code for the forces and phonopy 4.13 for the interpolation, with our own scripts for the force constants and sums", "known_error": "In our tests of r²SCAN, 11 of 136 crystals with a measured structure had an imaginary mode, and in 7 crystals whose lowest mode was at 20i to 73i cm⁻¹, VASP's lay within 9 cm⁻¹ of it."}, "notes": ["Wavevectors q are in the reciprocal axes of the conventional cell. After ≡ comes the shortest equivalent one.", "The remaining notes are on the crystal's structure and ground state.", "Without a U, the gap in r²SCAN+rVV10 of a compound with moments on an open d shell can be several times too narrow.", "r²SCAN+rVV10 can choose the wrong magnetic order, or give one to a crystal that really has none."], "caution": "The crystal's structure or ground state is in some doubt; see the notes after the results.", "structure": {"cell": {"a": 6.385, "b": 7.591, "c": 7.249, "beta": 117.92}, "sites": [["Ag", "4e", 0.25, 0.25, 0], ["Se", "4i", 0.1647, 0, 0.3554], ["O", "4i", 0.1286, 0, 0.848], ["O", "8j", 0.2728, 0.1787, 0.2915]], "relaxed_in": "r²SCAN+rVV10", "starting_structure": "a calculated one, made by putting other elements into a structure from the Materials Project or the Crystallography Open Database and relaxing it with the learned potential PET-OMat"}, "values": {"conductivity_W_per_m_K": null}, "ground_state": {"method": "r²SCAN+rVV10", "program": "our DFT code", "energy_above_hull_meV_per_atom": 56, "magnetic_order": "antiferromagnetic"}, "notes_on_the_results": {"notes": ["No conductivity was calculated, since the Boltzmann equation needs every phonon to be real.", "There are imaginary modes at 3 of the 6 wavevectors that were calculated. The lowest calculated mode is 43i cm⁻¹ at the zone-boundary point q = (1, 0, 0) ≡ (0, 1, 0). It has 49% of its kinetic energy on O, 39% on Ag and 12% on Se. O moves furthest. So the crystal would distort at 0 K, unless zero-point motion prevents it. Heat can make such a structure stable, which harmonic phonons can't show.", "The remaining notes are on the crystal's structure and ground state.", "Another structure of this formula, one built by analogy in space group Pnma, lies 36 meV per atom below the crystal."]}, "run_times": {"this_property": ["Our DFT code, r²SCAN+rVV10 single point, 81 runs (spin-polarised): from 28 s to 2.6 min (both of those: 20 atoms, 192 k-points) on 16 vCPUs, summing to 98 min.", "Our DFT code, PBEsol+U single point, 4 runs (20 atoms, spin-polarised): from 8 s (16 k-points, light settings) to 19 s (32 k-points) on 4 vCPUs (AMD EPYC), summing to 47 s.", "Our DFT code, PBEsol+U single point (20 atoms, 128 k-points, spin-polarised): 13 s on 16 vCPUs (AMD EPYC).", "Our DFT code, PBEsol+U search for the lowest filling of the orbitals, 2 runs (20 atoms, 8 k-points, spin-polarised, light settings): 7 to 18 s each on 4 vCPUs (AMD EPYC).", "Our DFT code, PBEsol+U relaxation, 3 runs (20 atoms, spin-polarised): from 15 s (60 k-points, 2 steps) to 37 s (72 k-points, 11 steps) on 16 vCPUs (AMD EPYC), summing to 71 s.", "Our DFT code, PBEsol+U single point with band energies, 2 runs (20 atoms, 120 k-points, spin-polarised): 18 s (bands at 27 k-points) and 58 s (bands at 148 k-points) on 16 vCPUs (AMD EPYC).", "Our DFT code, PBEsol+U DFPT permittivity and Born charges with their ground state (20 atoms, 120 k-points, 1,200-point k-mesh for the field's response in a reduced basis, spin-polarised): 11 min on 32 vCPUs (Intel Xeon).", "phonopy, phonon spectrum and thermal properties from given force constants (10 atoms): 3 s on 4 vCPUs (AMD EPYC).", "phonopy, phonon density of states from given force constants (10 atoms): 2 s on 4 vCPUs (AMD EPYC).", "Together these used 33 vCPU-hours."]}}